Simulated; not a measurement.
{"reaction": "Ga(acac)3 → Ga(acac)2 + acac", "what": "Loss of acac from tris(acetylacetonato)gallium as a radical, in the gas", "ligands": {"acac": "acetylacetonato"}, "about": "Each species is calculated as one uncharged molecule in vacuum, in its lowest form found, whatever its form in a real solid, liquid or vapour. Molecules are chosen to fill series, and some have never been made.", "series": ["Loss of acac from M(acac)3 as a radical, in the gas", "Loss of X from GaX3 as a radical, in the gas", "Loss of acac from Ga(acac)Z2 as a radical, in the gas"], "method": {"program": "The DFT code, in Gaussian basis sets, with all electrons and scalar relativity (X2C).", "structures": "Shapes, conformers and spins were searched with the learned potential OrbMol-v2. The lowest few of each spin were then relaxed in PBE0-D3(BJ), which also gave the harmonic vibrations. That used x2c-TZVPPall on C and H, and the energies' basis on other atoms.", "energies": "Single points on those structures, each with a search for lower electronic states, in x2c-TZVPPall (quadruple zeta from K on) with added diffuse functions, and with no counterpoise correction. Open shells are unrestricted, and so is a singlet where that lowers it. Each species has the spin that is lowest in ωB97M-V, which is the main method. ωB97M(2) is a double hybrid.", "thermal_terms": "An ideal gas at 1 bar, of rigid rotors with PBE0-D3(BJ)'s unscaled harmonic vibrations. The entropy of modes under about 100 cm⁻¹ is damped by Grimme's formula. Only one conformer counts, so entropies and free energies of floppy molecules are rough. All the methods share these terms, and the spin–orbit shift.", "charges_and_bond_orders": "Intrinsic charges and spin populations come from the DFT code's own form of intrinsic atomic orbitals, and bond orders are Wiberg–Mayer indices in similar orbitals.", "spin_orbit_coupling": "Only degenerate radicals' first-order lowering is counted, from their PBE0 orbitals, or for a free atom from the DFT code's built-in PBE atom."}, "check_against_measurements": "This reaction counts as unchecked, as the check had too few cases like it. On 36 measured main-group bond enthalpies (nearly all to H, halogens or alkyls, and none of them to Ga or In), ωB97M-V is off by a mean of 10 kJ/mol (3.1%), and passes the marks that were set beforehand.", "check_of_the_search": "Of 139 random reactions that were searched again, with 2.5 times the effort and other random starts, 0 of 263 species and 2 of 32 saddles came out over 4 kJ/mol lower. The largest fall in a barrier was 41 kJ/mol (13%). The reaction enthalpies moved by a mean of 0.1 kJ/mol (0.04%). That leaves out 1 whose repeat hadn't ended.", "doubts": ["Some of these results are doubtful; see the notes after them."], "products_less_reactants": {"enthalpy_at_298_K_kJ_per_mol": {"ωB97M-V": 431.5, "PBE0-D3(BJ)": 376.7, "r²SCAN-D4": 370.9, "ωB97M(2)": 434.8}, "agreement": "The 4 values agree on its sign. They span 64 kJ/mol, or 15% of ωB97M-V's.", "its_parts_kJ_per_mol": {"ωB97M-V electronic energy": 449.9, "spin–orbit shift": 0.0, "PBE0-D3(BJ) zero-point energy": -18.9, "heating to 298 K": 0.5}, "PBE0-D3(BJ)_entropy_at_298_K_J_per_mol_K": 209, "ωB97M-V_Gibbs_energy_at_1_bar_kJ_per_mol": {"298 K": 369, "500 K": 324, "700 K": 279}, "D3(BJ)_dispersion's_part_of_PBE0's_value_kJ_per_mol": 22.5}, "the_broken_bond_in_PBE0-D3(BJ)": {"ligand": "acac", "binds": "by 2 of its 2 possible donor atoms", "distances_Å": {"Ga–O": [1.959, 1.96]}, "sum_of_those_bonds'_orders": 0.88, "ligand's_intrinsic_charge_e": -0.39, "ligand's_Bader_charge_e": -0.7, "electronic_energy_to_part_the_unrelaxed_fragments_kJ_per_mol": 487, "their_relaxation_afterwards_kJ_per_mol": {"the rest": -34, "the ligand": -59}}, "ceilings_on_the_rate": {"method": "A rough ceiling, as no path was searched: the equilibrium constant, times the rate at which the two products would rejoin if every collision of hard spheres 5 Å across did so, and at most kT/h. A barrier to rejoining, a change of spin or the need to line up makes the real rate lower, perhaps by powers of ten. It's the forward rate alone, in the high-pressure limit, so a small molecule at a reactor's pressure can be far slower, and a surface far faster. The rates aren't checked against measurements, and an error of 10 kJ/mol changes one 8-fold at 300 °C. The methods share their entropies, whose error can be tenfold too, and isn't in the spread.", "200 °C": {"log10_of_the_rate_per_s": {"ωB97M-V": -26.8, "PBE0-D3(BJ)": -20.7, "r²SCAN-D4": -20.1, "ωB97M(2)": -27.2}, "spread_across_methods_in_powers_of_ten": 7.1, "in_ωB97M-V": {"set_by": "the products' parting", "ΔH_kJ_per_mol": 431, "log10_of_the_prefactor_of_exp(−ΔH/RT)_per_s": 20.7}}, "300 °C": {"log10_of_the_rate_per_s": {"ωB97M-V": -18.4, "PBE0-D3(BJ)": -13.4, "r²SCAN-D4": -12.9, "ωB97M(2)": -18.7}, "spread_across_methods_in_powers_of_ten": 5.8, "in_ωB97M-V": {"set_by": "the products' parting", "ΔH_kJ_per_mol": 430, "log10_of_the_prefactor_of_exp(−ΔH/RT)_per_s": 20.8}}, "400 °C": {"log10_of_the_rate_per_s": {"ωB97M-V": -12.5, "PBE0-D3(BJ)": -8.3, "r²SCAN-D4": -7.8, "ωB97M(2)": -12.8}, "spread_across_methods_in_powers_of_ten": 5.0, "in_ωB97M-V": {"set_by": "the products' parting", "ΔH_kJ_per_mol": 429, "log10_of_the_prefactor_of_exp(−ΔH/RT)_per_s": 20.8}}}, "species": [{"species": "Ga(acac)3", "name": "tris(acetylacetonato)gallium", "formula": "C15H21GaO6", "spin": "singlet", "starts_relaxed": {"by the learned potential": 32, "by DFT, until clearly higher": 2}, "in_PBE0-D3(BJ)": {"bonds_to_the_centre": [{"ligand": "acac", "count": 3, "binds": "by 2 of its 2 possible donor atoms", "distances_Å": {"Ga–O": [1.957, 1.96]}, "sum_of_those_bonds'_orders": 0.88, "ligand's_intrinsic_charge_e": -0.39}], "angles_degrees": {"O–Ga–O": [89, 91, 179, 180]}, "centre's_charge_e": {"intrinsic": 1.18, "Bader": 2.09}, "dipole_moment_D": 0.14, "highest_filled_level_eV": -6.49, "orbital_gap_eV": 5.33, "zero_point_energy_kJ_per_mol": 891.7, "entropy_at_298_K_J_per_mol_K": 712, "strongest_harmonic_infrared_bands_[cm⁻¹,km/mol]": [[1447, 291], [1506, 259], [1530, 294], [1584, 1462], [1657, 1841]], "atoms_Å": "Ga 0.000 0.000 0.000; C -2.303 3.296 1.347; C -1.911 1.869 1.114; O -0.823 1.707 0.491; C -2.738 0.846 1.583; C -2.469 -0.516 1.427; C -3.432 -1.523 1.976; O -1.456 -1.002 0.847; H -2.362 3.810 0.386; H -1.519 3.787 1.926; H -3.253 3.388 1.869; H -3.643 1.126 2.101; H -3.791 -2.151 1.158; H -2.904 -2.177 2.674; H -4.279 -1.061 2.479; C 2.097 -3.662 -0.448; C 1.646 -2.379 0.180; O 0.821 -1.707 -0.503; C 2.145 -2.017 1.433; C 1.799 -0.844 2.109; C 2.407 -0.561 3.448; O 0.995 0.036 1.687; H 1.224 -4.293 -0.625; H 2.816 -4.199 0.167; H 2.539 -3.445 -1.423; H 2.847 -2.685 1.910; H 3.080 -1.350 3.777; H 2.951 0.384 3.396; H 1.609 -0.432 4.182; C -1.582 0.187 -3.932; C -0.620 0.396 -2.803; O -1.006 -0.042 -1.681; C 0.595 1.039 -3.046; C 1.557 1.300 -2.068; C 2.819 2.013 -2.448; O 1.466 0.985 -0.846; H -1.767 -0.883 -4.043; H -2.536 0.653 -3.678; H -1.216 0.593 -4.873; H 0.801 1.364 -4.055; H 3.674 1.388 -2.185; H 2.898 2.929 -1.859; H 2.857 2.257 -3.508"}}, {"species": "Ga(acac)2", "name": "bis(acetylacetonato)gallium", "formula": "C10H14GaO4", "spin": "doublet", "⟨S²⟩_in_ωB97M-V": 0.776, "starts_relaxed": {"by the learned potential": 32, "by DFT, until clearly higher": 1}, "in_PBE0-D3(BJ)": {"bonds_to_the_centre": [{"ligand": "acac", "count": 2, "binds": "by 2 of its 2 possible donor atoms", "distances_Å": {"Ga–O": [1.823, 1.823]}, "sum_of_those_bonds'_orders": 1.26, "ligand's_intrinsic_charge_e": -0.69}], "angles_degrees": {"O–Ga–O": [103, 104, 112, 113]}, "centre's_charge_e": {"intrinsic": 1.31, "Bader": 1.99}, "centre's_intrinsic_spin_population": 0.0, "dipole_moment_D": 0.6, "highest_filled_level_eV": -3.24, "orbital_gap_eV": 0.96, "zero_point_energy_kJ_per_mol": 587.2, "entropy_at_298_K_J_per_mol_K": 547, "strongest_harmonic_infrared_bands_[cm⁻¹,km/mol]": [[665, 2656], [833, 2919], [1220, 3710], [1345, 676], [3034, 564]], "atoms_Å": "Ga 0.000 0.000 0.000; C -1.458 -2.828 2.550; C -0.521 -1.851 1.937; O -1.013 -1.236 0.877; C 0.749 -1.627 2.458; C 1.716 -0.747 1.985; C 3.041 -0.610 2.646; O 1.565 0.035 0.933; H -1.736 -3.592 1.817; H -2.383 -2.325 2.847; H -1.023 -3.315 3.421; H 1.014 -2.204 3.333; H 3.195 0.426 2.965; H 3.132 -1.265 3.510; H 3.840 -0.842 1.936; C -1.718 3.535 -1.125; C -1.058 2.208 -1.235; O -0.805 1.643 -0.078; C -0.754 1.646 -2.471; C -0.143 0.419 -2.706; C 0.126 -0.064 -4.087; O 0.246 -0.412 -1.768; H -1.908 3.977 -2.101; H -1.091 4.214 -0.540; H -2.664 3.436 -0.585; H -1.022 2.226 -3.343; H -0.370 -1.026 -4.246; H 1.198 -0.237 -4.217; H -0.215 0.644 -4.839"}}, {"species": "acac", "name": "the neutral radical of the acetylacetonato ligand", "formula": "C5H7O2", "smiles": "CC(=O)C=C(C)[O]", "spin": "doublet", "⟨S²⟩_in_ωB97M-V": 0.77}], "notes_on_the_results": {"doubts": ["The DFT code warned of Ga(acac)2 in ωB97M-V (changed spin), so that method's value is less sure.", "The DFT code warned of Ga(acac)2 in ωB97M(2) (changed spin), so that method's value is less sure.", "The DFT code warned of Ga(acac)2 in r²SCAN-D4 (changed spin), so that method's value is less sure."]}, "run_times": ["search over shapes, conformers and spins, with the learned potential OrbMol-v2, 3 runs (14 to 43 atoms): 49 to 576 s each on 4 vCPUs (AMD EPYC).", "PBE0-D3(BJ) relaxations and vibrations, in the DFT code (43 atoms): 545 s on 32 vCPUs (AMD EPYC).", "single points in four functionals, with PBE0's charges and bond orders, in the DFT code (43 atoms): 218 s on 32 vCPUs (AMD EPYC).", "PBE0-D3(BJ) relaxations and vibrations, in the DFT code (29 atoms): 524 s on 16 vCPUs (AMD EPYC).", "single points in four functionals, with PBE0's charges and bond orders, in the DFT code (29 atoms): 287 s on 16 vCPUs (AMD EPYC).", "PBE0-D3(BJ) relaxations and vibrations, in the DFT code (14 atoms): 62 s on 4 vCPUs (AMD EPYC).", "single points in four functionals, with PBE0's charges and bond orders, in the DFT code (14 atoms): 60 s on 4 vCPUs (AMD EPYC).", "PBE0-D3(BJ) single points of the two unrelaxed fragments, in the DFT code (29 atoms): 17 s on 16 vCPUs (AMD EPYC)."]}